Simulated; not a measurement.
{"formula": "KNbO3", "space_group": "Amm2", "property": "Seebeck coefficient against doping and temperature", "of": {"carriers": "holes"}, "method": {"name": "Boltzmann equation at a constant relaxation time, on HSE06's bands with spin–orbit coupling, as our own script fitted them to its levels and r²SCAN's", "program": "The DFT code and BoltzTraP2 26.3.1", "known_error": "In our only tests with gaps over 1 eV in r²SCAN, on three oxides and TiCoSb, whose gaps reach 2.2 eV, it fell short of all 14 measured coefficients, typically by a third."}, "notes": ["BoltzTraP2 interpolated the bands from 378 k-points that symmetry leaves distinct, and misses further points near the edges by about 1 meV.", "Each mass is that of one parabolic band with as many holes and the same conductivity or Seebeck coefficient.", "The values without an axis are for grains of all orientations side by side.", "While one sign of carrier conducts, the coefficient depends on how the relaxation time changes with energy, and not on its length. The second set of values has scattering in proportion to the density of states, which in doped crystals missed measurements by more, nearly always falling short, and sometimes had the wrong sign.", "Doping only moves the Fermi level in the static crystal's bands, which is crude at 10²¹ per cm³. Phonon drag and polarons are left out, and whether the crystal can be so doped or so heated isn't calculated.", "The remaining notes are on the crystal's structure and ground state.", "The gap in r²SCAN is typically 20 to 30% too narrow, by our tests."], "caution": "Some of these results are doubtful; see the notes after them.", "values": {"net_doping_per_cm3": [1e+18, 1e+19, 1e+20, 1e+21], "seebeck_coefficient_microvolt_per_K": {"300 K": [710, 512, 316, 129], "600 K": [785, 587, 389, 195], "900 K": [829, 631, 433, 238]}, "seebeck_coefficient_with_scattering_by_density_of_states_microvolt_per_K": {"300 K": [641, 444, 260, 112], "600 K": [748, 550, 354, 167], "900 K": [798, 599, 402, 209]}, "seebeck_coefficient_by_axis_microvolt_per_K": {"a": {"300 K": [705, 507, 311, 125], "600 K": [776, 577, 379, 184], "900 K": [816, 618, 419, 223]}, "b": {"300 K": [713, 515, 319, 133], "600 K": [794, 596, 398, 206], "900 K": [842, 644, 446, 251]}, "c": {"300 K": [716, 517, 320, 132], "600 K": [792, 594, 396, 203], "900 K": [839, 640, 442, 247]}}, "conductivity_over_relaxation_time_1e18_per_ohm_m_s": {"300 K": [0.016, 0.16, 1.6, 16], "600 K": [0.015, 0.15, 1.5, 15], "900 K": [0.015, 0.15, 1.5, 15]}, "conductivity_over_relaxation_time_by_axis_1e18_per_ohm_m_s": {"a": {"300 K": [0.024, 0.24, 2.3, 23], "600 K": [0.022, 0.22, 2.2, 21], "900 K": [0.02, 0.2, 2.0, 19]}, "b": {"300 K": [0.011, 0.11, 1.1, 12], "600 K": [0.012, 0.12, 1.2, 12], "900 K": [0.012, 0.12, 1.2, 12]}, "c": {"300 K": [0.012, 0.12, 1.2, 13], "600 K": [0.013, 0.13, 1.3, 13], "900 K": [0.013, 0.13, 1.3, 13]}}, "fermi_level_below_the_valence_band_top_eV": {"300 K": [-0.14, -0.08, -0.02, 0.07], "600 K": [-0.34, -0.22, -0.1, 0.04], "900 K": [-0.56, -0.38, -0.2, 0.0]}, "conductivity_mass_in_electron_masses": {"300 K": [1.8, 1.8, 1.8, 1.8], "600 K": [1.8, 1.8, 1.8, 1.9], "900 K": [1.9, 1.9, 1.9, 1.9]}, "seebeck_mass_in_electron_masses": {"300 K": [5.3, 5.4, 5.4, 4.9], "600 K": [4.8, 4.8, 4.8, 4.6], "900 K": [4.5, 4.5, 4.5, 4.4]}, "highest_power_factor_over_relaxation_time_1e10_W_per_m_K2_s": {"300 K": 27, "600 K": 58, "900 K": 83}, "doping_at_that_power_factor_per_cm3": {"300 K": 7e+20, "600 K": 1e+21, "900 K": 1e+21}, "seebeck_coefficient_at_that_power_factor_microvolt_per_K": {"300 K": 158, "600 K": 195, "900 K": 238}, "gap_of_these_bands_eV": 3.42}, "structure": {"cell": {"a": 3.966, "b": 5.716, "c": 5.742}, "sites": [["K", "2a", 0, 0, 0], ["Nb", "2b", 0.5, 0, 0.4854], ["O", "2a", 0, 0, 0.5226], ["O", "4e", 0.5, 0.2463, 0.2703]], "relaxed_in": "r²SCAN", "starting_structure": "a measured one from the Crystallography Open Database"}, "ground_state": {"method": "r²SCAN", "program": "dft", "energy_above_hull_meV_per_atom": 0, "magnetic_order": "none"}, "notes_on_the_results": {"notes": ["The bands are r²SCAN's, corrected by a fit to HSE06's own levels at 75 k-points. Near the edges the fit misses a point that is left out of it by about 1 meV, on average.", "The bands have a gap of 3.42 eV, against a gap of 2.49 eV in r²SCAN with spin–orbit coupling.", "Within 0.3 eV of their top, the valence bands have maxima at the zone-boundary point k = (0.5, 0, 1) (one valley), at the zone-boundary point k = (0.5, 0, 1) (one valley, 0.03 eV lower) and at the zone-boundary point k = (0.5, 0, 1) (one valley, 0.17 eV lower). Here k is in the reciprocal axes of the conventional cell. Valleys with a barrier of under 15 meV between them count as one.", "The highest power factor is sought among the dopings of 10¹⁷ to 10²¹ per cm³ that give the coefficient the carriers' own sign, and leave the Fermi level within 0.5 eV of the gap. At 600 and 900 K it is still rising at one of those limits."]}, "run_times": {"this_property": ["r²SCAN+SOC single point with band energies, 2 runs (5 atoms, 128 k-points): 10 s (bands at 111 k-points) and 13 s (bands at 279 k-points) on 16 vCPUs (AMD EPYC).", "r²SCAN+SOC single point with band energies, 2 runs (5 atoms, 128 k-points): 11 s (bands at 27 k-points) and 14 s (bands at 42 k-points) on 4 vCPUs (AMD EPYC).", "Gaussian-process model of a hybrid's correction to the bands, 3 runs: 2 s each on 4 vCPUs (AMD EPYC), summing to 6 s.", "HSE06+SOC single point with band energies, 2 runs (5 atoms, 5×5×5 k-mesh, light settings): 27 s (bands at 20 k-points) and 30 s (bands at 28 k-points) on 16 vCPUs (AMD EPYC).", "BoltzTraP2, band interpolation and Boltzmann transport (5 atoms, 12 bands, 378 irreducible k-points): 10 s on 4 vCPUs (AMD EPYC).", "BoltzTraP2, band interpolation and search for valleys (5 atoms, 12 bands, 378 irreducible k-points): 7 s on 4 vCPUs (AMD EPYC).", "Together these used 25 vCPU-minutes."]}}